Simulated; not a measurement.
{"formula": "MgO", "space_group": "Fm-3m", "property": "a dopant's or impurity's charge states, levels and formation energy", "of": {"defect": "interstitial Ti"}, "series": ["Guests between the atoms in MgO (Fm-3m)", "Ti between the atoms in different crystals"], "results": {"r²SCAN": {"method": {"name": "r²SCAN supercell at one k-point, searched from several starting structures in PBEsol, with more supplied afterwards, corrected for its size, and set against HSE06's band edges, with the energies of the states that are stable or nearly so from a larger supercell of 160 atoms", "program": "VASP 6.6.1 for the supercells and the alignment of the band edges, and our DFT code for the host's permittivities, gap in HSE06 and competing phases, with our own scripts for the search, the relaxations and the size correction", "known_error": "As it's run here, against 10 measured levels of interstitials (all in Si or Ge), this method was 0.08 eV off on average, or 7% of the gap (18% at worst), where guessing mid-gap is 27% off. Any that it didn't find in the gap (2) count as at its edge. That passed our mark. The tests of the method as it's run here weren't blind: the calculation, and our rules for which values count, were refined after results on those cases had been seen, though nothing was fitted to them. Formation energies were checked only for 8 interstitial 3d metals in Si, and were 0.43 eV (16%) from measured ones on average, and mostly too low.", "formation_energies": "They are VASP's, all lowered by 0.23 eV, which is our DFT code's difference from it on single points at a charge of +3, each with its own elements. That is because VASP's PAW files here are lighter. At a charge of 0 the shifted energy still lies about 0.18 eV below our DFT code's."}, "values": {"host_band_gap_in_HSE06_eV": 6.54, "stable_charges": [4, 3, 2, 1, 0], "further_charges_may_be_stable": true, "transition_levels": [{"charges": "+4/+3", "above_valence_band_eV": 2.63, "below_conduction_band_eV": 3.91}, {"charges": "+3/+2", "above_valence_band_eV": 4.14, "below_conduction_band_eV": 2.4}, {"charges": "+2/+1", "above_valence_band_eV": 5.22, "below_conduction_band_eV": 1.32}, {"charges": "+1/0", "above_valence_band_eV": 5.83, "below_conduction_band_eV": 0.7}], "formation_energy_with_fermi_level_at_valence_band_top_eV": {"+4": -5.97, "+3": -3.34, "+2": 0.8, "+1": 6.03, "0": 11.86}, "formation_energy_with_fermi_level_in_mid_gap_eV": 6.47, "growth_for_these_energies": {"favours_the_defect": "most", "chemical_potentials_from_elements_at_0_K_eV": {"Ti": -0.07}, "in_equilibrium_with": ["elemental Mg", "solid Ti₃O from the Materials Project"]}, "unpaired_electrons": {"+4": 0, "+3": 1, "+2": 2, "+1": 3, "0": 2}, "capture_of_a_carrier": {"charge_before": 4, "captures": "electron", "zero_phonon_line_eV": 3.91, "relaxation_energy_eV": 1.26, "mean_phonon_energy_meV": 81, "huang_rhys_factor": 15.5, "classical_barrier_to_nonradiative_capture_eV": 1.4, "emission_peak_if_radiative_eV": 2.65, "emission_width_at_300_K_eV": 0.78}}, "bader_charges": {"method": "Bader's partition of r²SCAN's density in our DFT code, on VASP's structures and spins, in units of e. They are usually much smaller than formal charges.", "by_the_cell's_charge": {"+4": {"guest": 2.35, "nearest_neighbours": [{"element": "O", "count": 6, "mean_charge": -1.57, "in_the_perfect_crystal": -1.74}]}, "+3": {"guest": 1.98, "nearest_neighbours": [{"element": "O", "count": 6, "mean_charge": -1.64, "in_the_perfect_crystal": -1.74}]}, "+2": {"guest": 1.5, "nearest_neighbours": [{"element": "O", "count": 6, "mean_charge": -1.69, "in_the_perfect_crystal": -1.74}]}, "+1": {"guest": 1.01, "nearest_neighbours": [{"element": "O", "count": 6, "mean_charge": -1.72, "in_the_perfect_crystal": -1.74}]}, "0": {"guest": 0.39, "nearest_neighbours": [{"element": "Mg", "count": 1, "mean_charge": 1.72, "in_the_perfect_crystal": 1.74}, {"element": "O", "count": 6, "mean_charge": -1.72, "in_the_perfect_crystal": -1.74}]}}}, "second_code": {"method": "Our DFT code repeated the stable states in r²SCAN as single points on VASP's structures and spins, with its own PAW files and its own energies of the elements. It then searched each for a lower electronic state, with the spin free and the atoms held. The structures, the band edges, any change in a larger supercell and any hydrogen-like estimate are taken from the first calculation, so those aren't checked.", "levels_above_valence_band": {"(+4/+3)": {"VASP_eV": 2.63, "dft_eV": 2.65, "difference_as_percent_of_the_gap": 0.3}, "(+3/+2)": {"VASP_eV": 4.14, "dft_eV": 4.18, "difference_as_percent_of_the_gap": 0.7}, "(+2/+1)": {"VASP_eV": 5.22, "dft_eV": 5.32, "difference_as_percent_of_the_gap": 1.5}, "(+1/0)": {"VASP_eV": 5.83, "dft_eV": 5.88, "difference_as_percent_of_the_gap": 0.7}}, "formation_energy_from_the_elements_in_mid_gap": {"VASP_eV": 6.63, "dft_eV": 6.4, "difference_as_percent": -3.5}, "search_by_charge": {"+4": "It found no state more than 0.05 eV lower.", "+3": "It found no state more than 0.05 eV lower.", "+2": "It found no state more than 0.05 eV lower.", "+1": "It found no state more than 0.05 eV lower.", "0": "It found no state more than 0.05 eV lower."}}, "g0w0": {"method": "Our DFT code ran G₀W₀ from r²SCAN, without spin–orbit coupling, on the host's own cell, with a k-mesh of 5×5×5, and on the defect's closed shells, with the supercell's 78 sites and one k-point. A closed shell's quasiparticle gives the level with the atoms held, and our own code corrects that for the cell's size, taking its charge as a point. VASP's energy of the relaxation that follows is added where an electron leaves, and subtracted where one arrives. A level that takes several electrons at once is the mean of its steps. These levels weren't converged in the cell's size or checked against measurements, and a d or f level can depend strongly on the functional from which G₀W₀ starts.", "host's_gap_eV": 8.15, "levels": {"(+4/+3)": {"r²SCAN's_level_as_percent_of_HSE06's_gap": 40, "G₀W₀'s_level_above_its_valence_band_eV": 2.96, "as_percent_of_its_gap": 36, "steps": [{"from_charge": 4, "to_charge": 3, "G₀W₀'s_level_with_the_atoms_held_eV": 4.07, "r²SCAN's_relaxation_energy_in_the_first_supercell_eV": 1.33, "change_in_a_larger_supercell_eV": 0.22}]}}}}, "HSE06": {"method": {"name": "HSE06 supercell at one k-point, with the atoms relaxed from where r²SCAN left them after a search in PBEsol, and from the structures that were supplied afterwards, and corrected for its size, with r²SCAN's changes of energy in a larger supercell of 160 atoms", "program": "Our DFT code, after the semilocal runs in VASP 6.6.1, with our own scripts for the search, the relaxations and the size correction", "known_error": "As it's run here, against 9 measured levels of interstitials (all in Si or Ge), this method was 0.13 eV off on average, or 12% of the gap (28% at worst), where guessing mid-gap is 26% off. Any that it didn't find in the gap (2) count as at its edge. That missed our pass mark, since it lacked over a fifth of the levels. It gave no value for 1 more. The tests of the method as it's run here weren't blind: the calculation, and our rules for which values count, were refined after results on those cases had been seen, though nothing was fitted to them."}, "values": {"host_band_gap_eV": 6.54, "stable_charges": [4, 3, 2, 1, 0], "further_charges_may_be_stable": true, "transition_levels": [{"charges": "+4/+3", "above_valence_band_eV": 2.31, "below_conduction_band_eV": 4.23}, {"charges": "+3/+2", "above_valence_band_eV": 4.08, "below_conduction_band_eV": 2.46}, {"charges": "+2/+1", "above_valence_band_eV": 5.4, "below_conduction_band_eV": 1.14}, {"charges": "+1/0", "above_valence_band_eV": 5.73, "below_conduction_band_eV": 0.81}], "capture_of_a_carrier": {"charge_before": 2, "captures": "hole", "zero_phonon_line_eV": 4.08, "relaxation_energy_eV": 1.25, "mean_phonon_energy_meV": 74, "huang_rhys_factor": 17.0, "classical_barrier_to_nonradiative_capture_eV": 1.6, "emission_peak_if_radiative_eV": 2.83, "emission_width_at_300_K_eV": 0.76}}}, "DD-RSH-CAM": {"method": {"name": "DD-RSH-CAM supercell at one k-point, with the atoms relaxed from where r²SCAN left them after a search in PBEsol, and from the structures that were supplied afterwards, and corrected for its size, with r²SCAN's changes of energy in a larger supercell of 160 atoms", "program": "Our DFT code, after the semilocal runs in VASP 6.6.1, with our own scripts for the search, the relaxations and the size correction", "known_error": "As it's run here, against 9 measured levels of interstitials (all in Si or Ge), this method was 0.23 eV off on average, or 20% of the gap (54% at worst), and mostly too high, where guessing mid-gap is 26% off. Any that it didn't find in the gap (2) count as at its edge. That missed our pass mark, since it lacked over a fifth of the levels. It gave no value for 1 more. The tests of the method as it's run here weren't blind: the calculation, and our rules for which values count, were refined after results on those cases had been seen, though nothing was fitted to them."}, "values": {"host_band_gap_eV": 8.53, "stable_charges": [4, 3, 2, 1, 0], "further_charges_may_be_stable": true, "transition_levels": [{"charges": "+4/+3", "above_valence_band_eV": 3.27, "below_conduction_band_eV": 5.26}, {"charges": "+3/+2", "above_valence_band_eV": 5.4, "below_conduction_band_eV": 3.12}, {"charges": "+2/+1", "above_valence_band_eV": 6.94, "below_conduction_band_eV": 1.59}, {"charges": "+1/0", "above_valence_band_eV": 7.14, "below_conduction_band_eV": 1.39}], "capture_of_a_carrier": {"charge_before": 4, "captures": "electron", "zero_phonon_line_eV": 5.26, "relaxation_energy_eV": 1.52, "mean_phonon_energy_meV": 84, "huang_rhys_factor": 18.0, "classical_barrier_to_nonradiative_capture_eV": 2.31, "emission_peak_if_radiative_eV": 3.74, "emission_width_at_300_K_eV": 0.88}}}}, "agreement": "The functionals r²SCAN, HSE06 and DD-RSH-CAM agree that this defect can turn positive (a donor level), and that it is stable at a charge of +4, +3, +2, +1 and 0. A level counts here however deep it is, and needn't dope the crystal. Further charges may be stable in each. Of the levels that can be compared, (+4/+3) differs most: r²SCAN, HSE06 and DD-RSH-CAM put it 40%, 35% and 38% of the way up their gaps, and differ by 5% of the gap. These results aren't independent: they share the structures that were supplied, the hybrids otherwise start from r²SCAN's structures and spins, or from each other's, and try no other charge, and r²SCAN takes HSE06's band edges.", "formation_energy_from_the_elements_in_mid_gap": {"about": "The guest comes from its element at 0 K, and any atom that it replaces returns to its own, so no compound limits their chemical potentials. The Fermi level is in the middle of HSE06's gap, and each method has its own lowest charge there. The elements have r²SCAN's structures and magnetic orders in each method, but for weak moments and moves worth under 0.05 eV, and any change that r²SCAN found in a larger supercell is added in each. Unless it's noted otherwise, the r²SCAN and rev-vdW-DF2 values are VASP's, shifted by our DFT code's difference from it on single points in r²SCAN. The HSE06 value comes from the same code and supercells as its levels, with no dispersion forces. The rev-vdW-DF2 value comes from single points in VASP on r²SCAN's structures and spins, at each charge within 0.5 eV of the lowest in r²SCAN. HSE06's and rev-vdW-DF2's formation energies haven't been checked against measurements. HSE06's value rests on elemental Ti, and a hybrid is poorly suited to a metal with partly filled d bands. The shift of VASP's values is 0.23 eV downwards.", "r²SCAN": {"program": "VASP, shifted towards our DFT code", "charge": 3, "energy_eV": 6.4}, "HSE06": {"program": "our DFT code", "charge": 3, "energy_eV": 5.99, "by_charge_with_fermi_level_at_valence_band_top_eV": {"+4": -6.12, "+3": -3.81, "+2": 0.26, "+1": 5.67, "0": 11.39}}, "rev-vdW-DF2": {"program": "VASP, shifted towards our DFT code", "charge": 3, "energy_eV": 6.91}, "agreement": {"on_the_sign": "they agree", "spread_eV": 0.92, "spread_as_percent_of_the_mean_size": 14}}, "explaining_quantities": {"about": "These are for the first supercell, and the charges that came out stable, except those whose energy is only an estimate. Each functional relaxes from the last one's structure, and stops once it's predicted to gain under 8 meV more (16 in r²SCAN, after its first step), so distances may be a few hundredths of an Å off its own minimum, or still the last one's. One k-point can split bonds that should be equal, by as much as 6% for a soft centre in a narrow gap, and so a splitting of that size doesn't show a real distortion. A guest's move off its site may be false too. Orbitals are Kohn–Sham ones at the supercell's one k-point, which misses the band edges, and count from that functional's own valence-band top with no correction for the cell's charge, so they aren't transition levels. The nearest atoms needn't all be bonded.", "host_band_edges_on_r²SCAN's_structure_with_the_mean_potentials_aligned": {"r²SCAN": {"valence_band_top_eV": 0.0, "conduction_band_bottom_eV": 5.66}, "HSE06": {"valence_band_top_eV": -0.84, "conduction_band_bottom_eV": 5.7}}, "host_static_permittivity_in_r²SCAN_principal_values": [9.8, 9.8, 9.8], "r²SCAN": {"moments_and_shares": "within VASP's atomic spheres", "by_charge": {"+4": {"nearest_atoms_Å": {"O": [1.93, 1.96, 1.97, 2.01, 2.02, 2.03]}, "largest_move_of_a_host_atom_Å": 3.43, "the_cell's_moment_μB": 0, "highest_filled_orbital": {"eV": -0.42, "percent_on_the_guest": 0}, "lowest_empty_orbital": {"eV": 3.0, "percent_on_the_guest": 88}}, "+3": {"nearest_atoms_Å": {"O": [2.01, 2.04, 2.06, 2.09, 2.12, 2.13]}, "largest_move_of_a_host_atom_Å": 3.47, "the_cell's_moment_μB": 1, "moment_on_the_guest_μB": 0.89, "highest_filled_orbital": {"eV": 3.13, "percent_on_the_guest": 89}, "lowest_empty_orbital": {"eV": 4.07, "percent_on_the_guest": 90}}, "+2": {"nearest_atoms_Å": {"O": [2.14, 2.14, 2.16, 2.16, 2.2, 2.25]}, "largest_move_of_a_host_atom_Å": 3.47, "the_cell's_moment_μB": 2, "moment_on_the_guest_μB": 1.63, "highest_filled_orbital": {"eV": 4.4, "percent_on_the_guest": 90}, "lowest_empty_orbital": {"eV": 5.36, "percent_on_the_guest": 90}}, "+1": {"no_atom_moved_in_this_functional": true, "nearest_atoms_Å": {"O": [2.23, 2.23, 2.24, 2.24, 2.24, 2.3]}, "largest_move_of_a_host_atom_Å": 3.21, "the_cell's_moment_μB": 3, "moment_on_the_guest_μB": 1.86, "highest_filled_orbital": {"eV": 4.59, "percent_on_the_guest": 90}, "lowest_empty_orbital": {"eV": 5.71, "percent_on_the_guest": 19}}, "0": {"nearest_atoms_Å": {"O": [2.26, 2.26, 2.26, 2.27, 2.29, 2.35], "Mg": [2.74, 2.79]}, "largest_move_of_a_host_atom_Å": 3.14, "the_cell's_moment_μB": 2, "moment_on_the_guest_μB": 1.62, "highest_filled_orbital": {"eV": 4.69, "percent_on_the_guest": 88}, "lowest_empty_orbital": {"eV": 6.18, "percent_on_the_guest": 40}}}}, "HSE06": {"moments_and_shares": "Hirshfeld's and Voronoi's, in our DFT code", "by_charge": {"+4": {"nearest_atoms_Å": {"O": [1.91, 1.95, 1.95, 2.0, 2.01, 2.02]}, "largest_move_of_a_host_atom_Å": 3.42, "the_cell's_moment_μB": 0, "highest_filled_orbital": {"eV": -0.43, "percent_on_the_guest": 0}, "lowest_empty_orbital": {"eV": 4.52, "percent_on_the_guest": 76}}, "+3": {"nearest_atoms_Å": {"O": [2.0, 2.03, 2.06, 2.08, 2.11, 2.12]}, "largest_move_of_a_host_atom_Å": 3.47, "the_cell's_moment_μB": 1, "moment_on_the_guest_μB": 0.85, "highest_filled_orbital": {"eV": 2.63, "percent_on_the_guest": 77}, "lowest_empty_orbital": {"eV": 5.78, "percent_on_the_guest": 76}}, "+2": {"nearest_atoms_Å": {"O": [2.13, 2.13, 2.15, 2.15, 2.18, 2.24]}, "largest_move_of_a_host_atom_Å": 3.47, "the_cell's_moment_μB": 2, "moment_on_the_guest_μB": 1.59, "highest_filled_orbital": {"eV": 4.38, "percent_on_the_guest": 77}, "lowest_empty_orbital": {"eV": 6.88, "percent_on_the_guest": 2}}, "+1": {"nearest_atoms_Å": {"O": [2.21, 2.21, 2.22, 2.22, 2.23, 2.28]}, "largest_move_of_a_host_atom_Å": 3.21, "the_cell's_moment_μB": 3, "moment_on_the_guest_μB": 1.86, "highest_filled_orbital": {"eV": 4.58, "percent_on_the_guest": 70}, "lowest_empty_orbital": {"eV": 6.74, "percent_on_the_guest": 7}}, "0": {"nearest_atoms_Å": {"O": [2.24, 2.25, 2.26, 2.26, 2.27, 2.32], "Mg": [2.77]}, "largest_move_of_a_host_atom_Å": 3.15, "the_cell's_moment_μB": 2, "moment_on_the_guest_μB": 1.62, "highest_filled_orbital": {"eV": 5.06, "percent_on_the_guest": 16}, "lowest_empty_orbital": {"eV": 7.23, "percent_on_the_guest": 16}}}}, "DD-RSH-CAM": {"moments_and_shares": "Hirshfeld's and Voronoi's, in our DFT code", "by_charge": {"+4": {"nearest_atoms_Å": {"O": [1.9, 1.94, 1.94, 1.99, 2.0, 2.01]}, "largest_move_of_a_host_atom_Å": 3.42, "the_cell's_moment_μB": 0, "highest_filled_orbital": {"eV": -0.46, "percent_on_the_guest": 0}, "lowest_empty_orbital": {"eV": 7.17, "percent_on_the_guest": 75}}, "+3": {"nearest_atoms_Å": {"O": [2.0, 2.03, 2.06, 2.08, 2.11, 2.11]}, "largest_move_of_a_host_atom_Å": 3.47, "the_cell's_moment_μB": 1, "moment_on_the_guest_μB": 0.87, "highest_filled_orbital": {"eV": 1.85, "percent_on_the_guest": 76}, "lowest_empty_orbital": {"eV": 8.57, "percent_on_the_guest": 74}}, "+2": {"nearest_atoms_Å": {"O": [2.15, 2.15, 2.16, 2.17, 2.17, 2.21]}, "largest_move_of_a_host_atom_Å": 3.48, "the_cell's_moment_μB": 2, "moment_on_the_guest_μB": 1.64, "highest_filled_orbital": {"eV": 4.1, "percent_on_the_guest": 79}, "lowest_empty_orbital": {"eV": 8.94, "percent_on_the_guest": 1}}, "+1": {"nearest_atoms_Å": {"O": [2.21, 2.22, 2.23, 2.23, 2.25, 2.27]}, "largest_move_of_a_host_atom_Å": 3.22, "the_cell's_moment_μB": 3, "moment_on_the_guest_μB": 1.85, "highest_filled_orbital": {"eV": 5.14, "percent_on_the_guest": 22}, "lowest_empty_orbital": {"eV": 8.79, "percent_on_the_guest": 6}}, "0": {"nearest_atoms_Å": {"O": [2.25, 2.26, 2.27, 2.28, 2.28, 2.32], "Mg": [2.79, 2.81]}, "largest_move_of_a_host_atom_Å": 3.17, "the_cell's_moment_μB": 2, "moment_on_the_guest_μB": 1.66, "highest_filled_orbital": {"eV": 5.57, "percent_on_the_guest": 14}, "lowest_empty_orbital": {"eV": 9.36, "percent_on_the_guest": 9}}}}}, "structure": {"host": {"relaxed_in": "r²SCAN", "relaxed_by": "our DFT code", "cell": {"a": 4.204}, "sites": [["Mg", "4a", 0, 0, 0], ["O", "4b", 0.5, 0.5, 0.5]], "starting_structure": "a measured one from the Crystallography Open Database"}, "defect_in_r²SCAN": {"supercell_vectors_Å": [[-6.306, 4.204, 6.306], [-6.306, -6.306, 4.204], [6.306, 4.204, 6.306]], "the_16_nearest_atoms_from_the_guest_by_charge_Å": {"+4": [["O", 0.01, 1.93, -0.01], ["O", -1.96, -0.06, -0.02], ["O", 0.03, -0.06, 1.97], ["O", 0.0, -0.03, -2.01], ["O", 2.02, -0.03, 0.0], ["O", -0.01, -2.03, 0.01], ["Mg", -2.07, -0.07, 2.08], ["Mg", 0.01, 2.05, 2.15], ["Mg", -2.14, 2.08, 0.0], ["Mg", 2.16, 2.07, -0.01], ["Mg", 0.01, 2.08, -2.16], ["Mg", 2.15, -0.05, -2.14], ["Mg", -2.18, 0.0, -2.15], ["Mg", 0.01, -2.2, 2.13], ["Mg", 2.15, -0.02, 2.19], ["Mg", -2.14, -2.21, 0.0]], "+3": [["O", 0.02, -0.04, 2.0], ["O", -0.02, 0.0, -2.04], ["O", 0.0, 2.06, 0.0], ["O", -2.09, -0.03, -0.02], ["O", 2.12, 0.02, 0.01], ["O", -0.04, -2.13, 0.02], ["Mg", -2.08, -0.03, 2.06], ["Mg", 2.11, 2.09, 0.0], ["Mg", -2.12, 2.09, 0.0], ["Mg", -0.01, 2.1, 2.13], ["Mg", 0.0, 2.11, -2.12], ["Mg", 2.14, -0.01, -2.12], ["Mg", 0.0, -2.16, 2.14], ["Mg", -2.16, -2.15, 0.0], ["Mg", 2.14, 0.02, 2.18], ["Mg", -2.19, 0.03, -2.12]], "+2": [["O", -2.14, 0.02, 0.0], ["O", 0.0, 0.02, 2.14], ["O", -0.03, 0.08, -2.15], ["O", 2.16, 0.08, 0.03], ["O", -0.02, 2.2, 0.02], ["O", -0.12, -2.24, 0.1], ["Mg", -2.07, 0.02, 2.07], ["Mg", 2.06, 2.14, 0.02], ["Mg", 2.11, 0.05, -2.11], ["Mg", -0.02, 2.15, -2.07], ["Mg", -0.03, -2.08, 2.16], ["Mg", -2.11, 2.14, 0.02], ["Mg", -0.02, 2.13, 2.12], ["Mg", -0.29, -1.83, -2.37], ["Mg", -2.17, -2.09, 0.03], ["Mg", 2.39, -1.83, 0.29]], "+1": [["O", -0.16, 0.31, -2.2], ["O", 2.21, 0.31, 0.15], ["O", -0.06, 0.18, 2.23], ["O", -0.36, -2.18, 0.34], ["O", -2.23, 0.18, 0.05], ["O", -0.07, 2.3, 0.06], ["Mg", 2.01, 0.18, -2.02], ["Mg", -0.42, -1.6, -2.37], ["Mg", 2.4, -1.59, 0.41], ["Mg", -0.11, -1.92, 2.26], ["Mg", 0.91, -2.69, -0.9], ["Mg", -2.28, -1.92, 0.1], ["Mg", -2.14, 0.18, 2.13], ["Mg", 2.01, 0.27, 2.26], ["Mg", -2.26, 0.28, -2.03], ["Mg", 2.0, 2.32, 0.08]], "0": [["O", -0.29, 0.39, -2.2], ["O", -0.11, 0.21, 2.25], ["O", -0.47, -2.18, 0.37], ["O", 2.2, 0.47, 0.3], ["O", -2.28, 0.2, 0.07], ["O", -0.12, 2.35, 0.08], ["Mg", 1.92, 0.12, -1.95], ["Mg", 2.34, -1.43, 0.49], ["Mg", -0.46, -1.55, -2.31], ["Mg", 0.93, -2.55, -0.86], ["Mg", -0.16, -1.88, 2.26], ["Mg", -2.34, -1.89, 0.13], ["Mg", 1.96, 0.34, 2.32], ["Mg", -2.18, 0.21, 2.14], ["Mg", 1.95, 2.38, 0.1], ["Mg", -2.32, 0.32, -2.01]]}}}, "notes": {"on all the methods": ["Charges from +4 to 0 were calculated, in a supercell of 78 atoms whose images lie 9.9 Å apart. There, at one mean-value k-point, away from Γ, VASP relaxed 71 defect structures with PBEsol, and then, with r²SCAN, the best at each charge that the defect held. A relaxation stops, often at its first step in the second functional, once it is predicted to gain under 4 meV more in the first or 8 meV in the second (16 after its first step), and that gain is counted. One that runs out of steps may have up to 50 meV left. The size correction (after Kumagai and Oba) uses a static permittivity of 9.8. Of the structures in PBEsol, 44 began from random places, at charges of +4, +3, +2, +1 and 0. Where PBEsol left other forms near the best there, the lowest few were relaxed in r²SCAN too. Last, ten in PBEsol began from the best structure of a nearby charge. That stage, with its finds carried to nearby charges, lowered the first supercell's own state by 1.51 eV at +4 and 0.95 eV at +3. Since the first supercell's size can decide between close structures, one more of them, at a charge of +2, was relaxed in r²SCAN in a larger one too. No clearly lower state came of that. After all that, five more structures were supplied, since other runs of ours suggested a lower state or a further stable charge. At +4, +3, +2, +1 and 0 there were five that we had reached by relaxations, at this charge or others, from a structure that our searches by DFT had found for another guest in this crystal. Each was relaxed in r²SCAN in the first supercell and, if it was sound there, in the larger one, which decides. That lowered r²SCAN's own state by 1.15 eV at +4, 0.58 eV at +3, 0.66 eV at +2, 0.34 eV at +1 and 0.85 eV at 0. Each form that we had reached so was also tried in PBEsol at any nearby charge where it seemed promising, and only the best were supplied.", "But for what was supplied, only its likeliest places and some random ones were calculated, so a lower one may have been missed.", "A guest that takes a host atom's site, and leaves that atom between the others, can count as this defect too, but the search often misses such forms. The values aren't compared with those of the two as separate defects, which may cost less.", "At a charge of +4, +3, +2, +1 and 0 it has in effect taken one Mg's site in the first supercell, so the atom without a site is the host's.", "Only the nearest neighbours are listed, so longer bonds may be left out.", "Every value leaves out spin–orbit coupling, which in r²SCAN hardly changes the host's gap.", "The host was relaxed with its symmetry kept. On a coarser k-mesh that both codes took, VASP's gap with the supercell's PAW files differs from our DFT code's in HSE06 by −0.033 eV (−0.5%), and in DD-RSH-CAM by −0.105 eV (−1.2%). The conduction-band bottom is set by our DFT code's gap, so depths below it from VASP's cells would change by as much against VASP's own.", "DD-RSH-CAM's share of exact exchange comes from the electronic permittivity in r²SCAN, and wasn't made self-consistent. Fitted to the screening in the random-phase approximation on r²SCAN's bands, its inverse range is 1.47 Å⁻¹.", "The search can still miss a lower structure. In 91 settled defects of a random sample, twelve further random starting structures at each charge that they held lowered the least energy at some Fermi level by over 0.1 eV in 11, in r²SCAN's first supercell. The median of those falls was 0.4 eV (17% of the gap), and the largest 1.9 eV. Counting unstable charges too, 27 of 424 states fell by over 0.1 eV. This record's values include no such further random structures.", "To scale any error here, 0.1 eV is 1.5% of this crystal's gap in HSE06. The tests and other runs of ours that the methods' notes cite mostly used earlier builds of the programs."], "on r²SCAN": ["Aligned by the mean electrostatic potential, HSE06's valence-band top lies 0.84 eV below r²SCAN's, and its conduction-band bottom 0.04 eV above r²SCAN's, whose gap is 5.66 eV with the supercell's settings. Unless it is said below, a deep level stays put while those edges move, so its depth changes by that edge's shift.", "With r²SCAN, VASP also relaxed the states that are stable or nearly so in a larger supercell, of 160 atoms whose images lie 12.6 Å apart, and corrected them likewise. That changed their energies by −0.48 eV at +4, −0.26 eV at +3, −0.14 eV at +2, −0.11 eV at +1 and −0.08 eV at 0. The results include those changes, while the structures are the first cell's. Any other charge takes the change of the nearest one that was repeated. Counting from the valence-band top, the first cell alone gave (+4/+3) at 2.41 eV; (+3/+2) at 4.03 eV; (+2/+1) at 5.19 eV; (+1/0) at 5.81 eV. A still larger cell might move (+4/+3), (+3/+2) and the formation energy by up to as much again, either way.", "At a charge of +4, it has 6 O at 1.93 to 2.03 Å, and one Mg atom has moved 3.4 Å away from it. At a charge of +3, with one unpaired electron and 93% of the atoms' spin on one Ti, it has 6 O at 2.01 to 2.13 Å, and one Mg atom has moved 3.5 Å away from it. At a charge of +2, with two unpaired electrons and 95% of the atoms' spin on one Ti, it has 6 O at 2.14 to 2.25 Å, and one Mg atom has moved 3.5 Å away from it. At a charge of +1, with three unpaired electrons and 81% of the atoms' spin on one Ti, it has 6 O at 2.23 to 2.30 Å, and one Mg atom has moved 3.2 Å away from it. At a charge of 0, with two unpaired electrons and 92% of the atoms' spin on one Ti, it has 6 O at 2.26 to 2.35 Å and 1 Mg at 2.74 Å, and one Mg atom has moved 3.1 Å away from it.", "From its element at 0 K, whatever else that would form, it costs 0.07 eV less.", "At a charge of +4 the defect can capture an electron from the conduction-band bottom, which frees 3.91 eV. The atoms then move, by 1.2 amu^½ Å in mass-weighted distance, and give 1.26 eV to phonons, so the emission peaks at 2.65 eV. That relaxation includes its change of −0.07 eV from the first supercell to the larger one in r²SCAN, since that cell changed the two charges' energies unequally. Of the first supercell's 1.33 eV, 0.55 eV is the correction for the cell's size, mostly for the ions' polarisation beyond it. The motion and its forces are only those within the cell. By the forces that set off that motion, the phonons' mean energy is 81 meV, and so the Huang–Rhys factor is 16. That makes the band 0.75 eV wide at half its height in the cold, and 0.78 eV at 300 K. The two states' parabolas cross 1.4 eV up, which is the classical barrier to capture without light. Any error in HSE06's gap passes into these energies. Stiff modes rule the phonons' mean energy, so the Huang–Rhys factor is a lower bound. This isn't the light of a transition within Ti's own d or f shells, which wasn't calculated. In our tests of an earlier version of this method in GaN, emission peaks were 0.15 to 0.9 eV too low, or 4 to 26% of its gap.", "Where Ti has a partly filled d or f shell, its levels are less sure, since r²SCAN misplaces such a shell. No run was made at a negative charge, since the search stops where PBEsol shows no level of the defect's own for more electrons, so such a state isn't ruled out.", "O₂ is taken as no richer than at 1000 K and 1 bar, and all else is at 0 K. With the Fermi level less than 1.49 eV above the valence-band top its energy is below zero, so it would form until it had pushed the Fermi level back.", "The size correction reaches 4.5 eV in the first supercell, so the energy at a charge of +4 and +3 is less sure. HSE06 often makes so wide a gap too narrow, by a few tenths of an eV or, in the widest, by over 2 eV, so levels may lie further from one edge or both than is given, and one just inside the true gap may be missed. The edges' error also passes into the formation energies of charged states, and of those with a shallow or localised carrier.", "The chemical potentials rest on energies at 0 K in r²SCAN, by our DFT code, of the elements, the host and any competing phases, each relaxed within its symmetry and searched for lower magnetic states in small cells. Those phases were picked from lists of known and predicted crystals by earlier calculations and learned potentials' estimates, so one may have been missed. Unmeasured cells that seem to be only the host with a little of the guest weren't counted."], "on HSE06": ["Our DFT code then relaxed the perfect cell and eleven of the defect's structures in HSE06, on the same lattice. The perfect cell's atoms hardly moved. The valence-band top is the perfect cell's highest level, moved by HSE06's step from its k-point to the true top, and the gap of 6.5 eV is HSE06's by our DFT code.", "At each structure's end our DFT code searched for a lower electronic state, with the net spin free. The atoms were held in that search, so it can miss a state that is lower only once they have moved. For the states that count it found none more than 0.03 eV lower.", "Last, this hybrid relaxed the defect straight from each supplied structure. At +4, +3, +2, +1 and 0 that gave the state that counts, whose gain on relaxing is from there.", "With r²SCAN, VASP also relaxed the states that are stable or nearly so in a larger supercell, of 160 atoms whose images lie 12.6 Å apart, and corrected them likewise. That changed their energies by −0.48 eV at +4, −0.26 eV at +3, −0.14 eV at +2, −0.11 eV at +1 and −0.08 eV at 0. HSE06 wasn't run in that cell, and its energies at those charges are given the same changes. A still larger cell might move a level by up to as much again, either way. Any other charge takes the change of the nearest one that was repeated.", "As the Fermi level rises through the gap, the defect's charge goes from +4 to +3, then +2, then +1, then 0. (+4/+3) lies 2.31 eV above the valence-band top and 4.23 eV below the conduction-band bottom. (+3/+2) lies 4.08 eV above the valence-band top and 2.46 eV below the conduction-band bottom. (+2/+1) lies 5.40 eV above the valence-band top and 1.14 eV below the conduction-band bottom. (+1/0) lies 5.73 eV above the valence-band top and 0.81 eV below the conduction-band bottom. No negative state was found to be stable in the gap.", "Counting from the valence-band top, the study from r²SCAN's energies, in the same gap, has (+4/+3) at 2.63 eV; (+3/+2) at 4.14 eV; (+2/+1) at 5.22 eV; (+1/0) at 5.83 eV.", "At a charge of +4, it has 6 O at 1.91 to 2.02 Å, and one Mg atom has moved 3.4 Å away from it. At a charge of +3, with one unpaired electron and 83% of the atoms' spin on one Ti, it has 6 O at 2.00 to 2.12 Å, and one Mg atom has moved 3.5 Å away from it. At a charge of +2, with two unpaired electrons and 80% of the atoms' spin on one Ti, it has 6 O at 2.13 to 2.24 Å, and one Mg atom has moved 3.5 Å away from it. At a charge of +1, with three unpaired electrons and 62% of the atoms' spin on one Ti, it has 6 O at 2.21 to 2.28 Å, and one Mg atom has moved 3.2 Å away from it. At a charge of 0, with two unpaired electrons and 79% of the atoms' spin on one Ti, it has 6 O at 2.24 to 2.32 Å, and one Mg atom has moved 3.1 Å away from it.", "The defect's own relaxation in HSE06 gained 0.03 eV at +4, 0.02 eV at +3, 0.01 eV at +2, 0.01 eV at +1 and 0.01 eV at 0.", "At a charge of +2 the defect can capture a hole from the valence-band top, which frees 4.08 eV. The atoms then move, by 1.3 amu^½ Å in mass-weighted distance, and give 1.25 eV to phonons, so the emission peaks at 2.83 eV. Of that relaxation, 0.46 eV is the correction for the cell's size, mostly for the ions' polarisation beyond it. The motion and its forces are only those within the cell. By the forces that set off that motion, the phonons' mean energy is 74 meV, and so the Huang–Rhys factor is 17. That makes the band 0.71 eV wide at half its height in the cold, and 0.76 eV at 300 K. The two states' parabolas cross 1.6 eV up, which is the classical barrier to capture without light. Any error in HSE06's gap passes into these energies. Stiff modes rule the phonons' mean energy, so the Huang–Rhys factor is a lower bound. This isn't the light of a transition within Ti's own d or f shells, which wasn't calculated. This hybrid's light, as it's calculated here, wasn't checked against measurement.", "Where Ti has a partly filled d or f shell, its levels are less sure, since its starting structures and spins come mostly from semilocal functionals, and a hybrid too can misplace such a shell. No run was made at a negative charge, since the search stops where PBEsol shows no level of the defect's own for more electrons, so such a state isn't ruled out.", "HSE06 often makes so wide a gap too narrow, by a few tenths of an eV or, in the widest, by over 2 eV, so levels may lie further from one edge or both than is given, and one just inside the true gap may be missed."], "on DD-RSH-CAM": ["Our DFT code then relaxed the perfect cell and eleven of the defect's structures in DD-RSH-CAM, on the same lattice. The perfect cell's atoms hardly moved. The valence-band top is the perfect cell's highest level, moved by DD-RSH-CAM's step from its k-point to the true top, and the gap of 8.5 eV is DD-RSH-CAM's by our DFT code. DD-RSH-CAM's share of exact exchange falls from 100% at short range to 33% at long range, which is the inverse of the crystal's electronic permittivity, and is half way between at 0.3 Å.", "At each structure's end our DFT code searched for a lower electronic state, with the net spin free. The atoms were held in that search, so it can miss a state that is lower only once they have moved. For the states that count it found none more than 0.03 eV lower.", "Last, this hybrid relaxed the defect straight from each supplied structure. At +4, +3, +2, +1 and 0 that gave the state that counts, whose gain on relaxing is from there.", "With r²SCAN, VASP also relaxed the states that are stable or nearly so in a larger supercell, of 160 atoms whose images lie 12.6 Å apart, and corrected them likewise. That changed their energies by −0.48 eV at +4, −0.26 eV at +3, −0.14 eV at +2, −0.11 eV at +1 and −0.08 eV at 0. DD-RSH-CAM wasn't run in that cell, and its energies at those charges are given the same changes. A still larger cell might move a level by up to as much again, either way. Any other charge takes the change of the nearest one that was repeated.", "As the Fermi level rises through the gap, the defect's charge goes from +4 to +3, then +2, then +1, then 0. (+4/+3) lies 3.27 eV above the valence-band top and 5.26 eV below the conduction-band bottom. (+3/+2) lies 5.40 eV above the valence-band top and 3.12 eV below the conduction-band bottom. (+2/+1) lies 6.94 eV above the valence-band top and 1.59 eV below the conduction-band bottom. (+1/0) lies 7.14 eV above the valence-band top and 1.39 eV below the conduction-band bottom. No negative state was found to be stable in the gap.", "Counting from the valence-band top, the study from r²SCAN's energies, in HSE06's gap of 6.5 eV, has (+4/+3) at 2.63 eV; (+3/+2) at 4.14 eV; (+2/+1) at 5.22 eV; (+1/0) at 5.83 eV. That puts (+4/+3) 3.91 eV, (+3/+2) 2.40 eV, (+2/+1) 1.32 eV and (+1/0) 0.70 eV below HSE06's conduction-band bottom.", "At a charge of +4, it has 6 O at 1.90 to 2.01 Å, and one Mg atom has moved 3.4 Å away from it. At a charge of +3, with one unpaired electron and 85% of the atoms' spin on one Ti, it has 6 O at 2.00 to 2.11 Å, and one Mg atom has moved 3.5 Å away from it. At a charge of +2, with two unpaired electrons and 83% of the atoms' spin on one Ti, it has 6 O at 2.15 to 2.21 Å, and one Mg atom has moved 3.5 Å away from it. At a charge of +1, with three unpaired electrons and 62% of the atoms' spin on one Ti, it has 6 O at 2.21 to 2.27 Å, and one Mg atom has moved 3.2 Å away from it. At a charge of 0, with two unpaired electrons and 81% of the atoms' spin on one Ti, it has 6 O at 2.25 to 2.32 Å, and one Mg atom has moved 3.2 Å away from it.", "The defect's own relaxation in DD-RSH-CAM gained 0.07 eV at +4, 0.03 eV at +3, 0.05 eV at +2, 0.04 eV at +1 and 0.06 eV at 0.", "At a charge of +4 the defect can capture an electron from the conduction-band bottom, which frees 5.26 eV. The atoms then move, by 1.4 amu^½ Å in mass-weighted distance, and give 1.52 eV to phonons, so the emission peaks at 3.74 eV. Of that relaxation, 0.55 eV is the correction for the cell's size, mostly for the ions' polarisation beyond it. The motion and its forces are only those within the cell. By the forces that set off that motion, the phonons' mean energy is 84 meV, and so the Huang–Rhys factor is 18. That makes the band 0.84 eV wide at half its height in the cold, and 0.88 eV at 300 K. The two states' parabolas cross 2.3 eV up, which is the classical barrier to capture without light. Any error in DD-RSH-CAM's gap passes into these energies. Stiff modes rule the phonons' mean energy, so the Huang–Rhys factor is a lower bound. This isn't the light of a transition within Ti's own d or f shells, which wasn't calculated. This hybrid's light, as it's calculated here, wasn't checked against measurement.", "Where Ti has a partly filled d or f shell, its levels are less sure, since its starting structures and spins come mostly from semilocal functionals, and a hybrid too can misplace such a shell. No run was made at a negative charge, since the search stops where PBEsol shows no level of the defect's own for more electrons, so such a state isn't ruled out.", "The charge +1 is stable by only 0.10 eV, which is within this method's error, so it may not be stable at all. In our tests on oxides of Zn, Cd or main-group metals, DD-RSH-CAM's gap was usually wider than the measured one, in nine of them by 0.7 eV on average. So this gap may be too wide, and levels may lie nearer one edge or both than is given."]}, "run_times": ["HSE06 single point, with a search for lower states, in our DFT code (78 atoms): 170 s on 8 vCPUs (AMD EPYC).", "HSE06 relaxation, with a search for lower states, in our DFT code, 7 runs (78 to 79 atoms): 87 to 1,964 s each on 8 vCPUs (AMD EPYC, Intel Xeon).", "HSE06 band edges of the host in our DFT code (2 atoms): 5 s on 16 vCPUs (AMD EPYC).", "DD-RSH-CAM single point, with a search for lower states, in our DFT code (78 atoms): 275 s on 8 vCPUs (AMD EPYC).", "DD-RSH-CAM relaxation, with a search for lower states, in our DFT code, 7 runs (78 to 79 atoms): 150 to 5,344 s each on 8 vCPUs (AMD EPYC, Intel Xeon).", "DD-RSH-CAM band edges of the host in our DFT code (2 atoms): 6 s on 16 vCPUs (AMD EPYC).", "HSE06 relaxation, with a search for lower states, in our DFT code, 5 runs (79 atoms): 15 to 30 s each on one H100.", "HSE06 single point, with a search for lower states, in our DFT code (79 atoms): 21 s on one H100.", "DD-RSH-CAM relaxation, with a search for lower states, in our DFT code, 5 runs (79 atoms): 26 to 56 s each on one H100.", "DD-RSH-CAM single point, with a search for lower states, in our DFT code (79 atoms): 74 s on one H100.", "HSE06 single point of a reference in our DFT code (2 atoms): 37 s on 8 vCPUs (AMD EPYC).", "r²SCAN single point, with a search for lower states, in our DFT code, 6 runs (78 to 79 atoms): 38 to 162 s each on 8 vCPUs (AMD EPYC, AMD EPYC 9755).", "r²SCAN single point of a reference in our DFT code (2 atoms): 6 s on 8 vCPUs (AMD EPYC).", "G₀W₀ of the host in our DFT code (2 atoms): 4 s on 32 vCPUs (AMD EPYC).", "G₀W₀ of a doped supercell in our DFT code (79 atoms): 67 s on 16 vCPUs (AMD EPYC 9755)."]}